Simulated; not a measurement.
{"step": "Ru(acac)2* → Ru(acac)* + acac*", "abbreviations": {"acac": "acetylacetonate, C5H7O2"}, "face": "Ru(10-11)", "about": "Part of a network of reactions for the thermal atomic layer deposition of Ru on itself. The slab was cut from the crystal at rev-vdW-DF2's lattice (a = 2.711, c = 4.276 Å), and is 6.5 Å thick, with its lowest 50% of atoms held. In rev-vdW-DF2 its surface energy is 10% above that of the lowest face that was tried, (0001). In rev-vdW-DF2's tests of this slab with Cl, CO and an adatom, a finer k-mesh than the energies' moved an energy of adsorption by up to 0.02 eV (1.0%), a wider cell (where the site was the same) by 0.008 eV (0.4%), and more held layers by 0.09 eV (4.8%), where the percentages are of those energies' mean size.", "method": "Plane-wave PAW DFT in our DFT code. rev-vdW-DF2 made the structures and vibrations, from starts that learned potentials proposed, and r²SCAN+rVV10, optB88-vdW and RPBE are single points on those structures. optB88-vdW is close kin to rev-vdW-DF2, so their agreement shows little, and RPBE has no dispersion, so it binds large fragments too weakly. A star marks what is adsorbed. Each fragment is alone in its cell on a clean face, where a film that grows is crowded and rough. Energies are electronic, with no zero-point energy unless they say so. The slab is Ru96, with its lowest 48 atoms held, in a cell of 1.59 nm² by 25 Å, with a dipole correction. Its k-mesh is 2×2 shifted for structures and 2×2 shifted for energies, which are extrapolated from a Gaussian smearing of 0.2 eV. Each energy had a search for lower electronic states. rev-vdW-DF2's also tested for a magnet, and the other methods have spin only where it found one. Wavenumbers are with the slab held still, so by the reduced mass the stretch of a bond to one of its atoms is too low, by up to about half where that atom is much the lighter. Reactants and products are each at their lowest found, and apart, from runs that aren't among those timed here. Atoms count as bonded within 1.22 times the sum of their covalent radii plus 0.1 Å, and hollows of different stacking aren't told apart.", "search": "The learned potential PET-MAD began 32 scans, and refined the lowest, which it also tried at 24 other places. Another learned potential climbed from 32 copies of the lowest tops. DFT tried 3 of the lowest paths, and a lower one may exist. Moves between sites and conformers are taken to be faster than the step. One calculator jumped between all these structures, which is the likely cause of any warning on its trajectory's energy.", "known_errors": ["Against 15 barriers of small molecules on Ru, Rh, Ir and NiAl, derived from measurements (three are those of functionals that match molecular beams, one of them RPBE), the mean absolute error was 0.41 eV (46% of the mean size) in rev-vdW-DF2, 0.50 (55%) in r²SCAN+rVV10, 0.35 (39%) in optB88-vdW and 0.16 (18%) in RPBE. On average rev-vdW-DF2 put the 7 from the gas 0.56 eV (77%) too low, the 5 splittings on the surface 0.29 eV (31%) too low and the 3 recombinations 0.28 eV (22%) too high. In rev-vdW-DF2, 29 differences between them of over 0.2 eV (0.87 on average) were 58% off, and 86% had the right sign. So rev-vdW-DF2 missed our pass mark (0.2 eV and 25%, with differences under 50% off and 85% right in sign). RPBE met it. Trends between faces are barely tested. No measured case had a halogen, a precursor or a large ligand, or was on Mo or a silicide.", "In all 26 whole reactions that were checked against tabulated enthalpies (of metal halides, carbonyls and RuO₄), all four methods put the way from the gaseous precursor to the film too far uphill, by a mean 1.6 to 1.9 eV a molecule (47% to 57% of the mean size). Their spread doesn't show this error, and how it's shared among the steps is unknown.", "A random 162 steps were searched again on PET-MAD alone, about three times as hard and from another seed. In rev-vdW-DF2 its top was over 0.1 eV lower (about 14% of a typical barrier) in 24, and that much higher in 11. Only 10 of the lower ones were converged saddles that lead to the products, and those were at most 0.5 eV lower.", "As a test of the program alone, VASP made r²SCAN+rVV10 single points on the same structures for 1099 steps of smaller fragments without spin. Its barriers differed from our DFT code's by a mean 0.004 eV (0.6% of their mean size), and by at most 0.03."], "outcome": "On the lowest proposed path DFT found no saddle, and its products relaxed straight back to the reactants. The path may rise further, so the barrier is a lower bound for it. The top is no stationary point: DFT relaxed it with its reacting coordinates held where PET-MAD's path was highest, and with springs on any other bond within the adsorbate that was about to part.", "top_above_the_reactants_eV": {"rev-vdW-DF2": 1.15, "r²SCAN+rVV10": 1.26, "optB88-vdW": 0.97, "RPBE": 0.79, "range": "0.47 eV, 45% of their mean size (0.29 eV without RPBE)"}, "reaction_energy_eV": {"rev-vdW-DF2": -0.66, "r²SCAN+rVV10": -0.68, "optB88-vdW": -0.65, "RPBE": -0.77, "range": "0.12 eV, 17% of their mean size (0.03 eV without RPBE)", "signs": "agree"}, "rates": {"about": "By transition-state theory, at kT/h over the highest in free energy of the top and the two sides, with no tunnelling, diffusion or count of equivalent paths. Where two fragments meet, a constant is per site, and is to be multiplied by both coverages. The adsorbate's atoms vibrate harmonically on a rigid slab, with imaginary modes and those under 50 cm⁻¹ raised to that, which understates the entropy of what is loosely bound.", "°C": [200, 300, 400], "forward": {"rev-vdW-DF2_zero_point_change_to_the_top_eV": -0.05, "rev-vdW-DF2_prefactor_over_the_top_at_300_°C_per_s": "6.2e+13", "log10_rate_constant_per_s": {"rev-vdW-DF2": [2.0, 4.1, 5.6], "r²SCAN+rVV10": [0.7, 3.1, 4.7], "optB88-vdW": [3.9, 5.7, 6.9], "RPBE": [5.8, 7.2, 8.3], "range": [5.1, 4.1, 3.6], "range_without_RPBE": [3.2, 2.6, 2.2]}}, "backward": {"rev-vdW-DF2_zero_point_change_to_the_top_eV": -0.03, "rev-vdW-DF2_prefactor_over_the_top_at_300_°C_per_s": "8.4e+13", "log10_rate_constant_per_s": {"rev-vdW-DF2": [-5.1, -1.8, 0.6], "r²SCAN+rVV10": [-6.6, -2.9, -0.4], "optB88-vdW": [-3.2, -0.1, 2.0], "RPBE": [-2.5, 0.5, 2.5], "range": [4.1, 3.4, 2.9], "range_without_RPBE": [3.4, 2.8, 2.4]}}}, "in_rev-vdW-DF2": {"apart": {"Ru(acac)2*": "Ru to 4 Ru; C to 1 Ru (×5); O to 1 Ru (×3)", "Ru(acac)*": "Ru to 4 Ru; C to 1 Ru (×2); O to 2 Ru", "acac*": "C to 1 Ru (×3); H to 1 Ru; C to 2 Ru; O to 2 Ru (×2)"}, "along_the_path": {"before": {"eV_against_the_top_on_the_structures_mesh": -0.79, "parting_Ru1–O15_Å": 2.08, "bonded": "Ru to 3 Ru; C to 1 Ru (×3); O to 1 Ru (×2); C to 2 Ru"}, "top": {"eV_against_the_top_on_the_structures_mesh": 0.0, "parting_Ru1–O15_Å": 2.51, "bonded": "Ru to 3 Ru; C to 1 Ru (×3); O to 1 Ru (×2); C to 2 Ru"}}, "at_the_top": {"bonds_to_the_slab_Å": {"Ru1–Ru(s)": [2.42, 2.56, 2.65], "C6–Ru(s)": [2.19], "O7–Ru(s)": [2.01], "C8–Ru(s)": [2.41, 2.41], "C10–Ru(s)": [2.19], "O15–Ru(s)": [2.02], "C22–Ru(s)": [2.32]}, "own_bonds_Å": {"C2–C6": 1.52, "C6–O7": 1.36, "C6–C8": 1.47, "C8–C10": 1.47, "C10–C11": 1.52, "C10–O15": 1.37, "C16–C20": 1.51, "Ru1–O21": 2.08, "C20–O21": 1.27, "C20–C22": 1.44, "C22–C24": 1.44, "C24–C25": 1.5, "Ru1–O29": 2.07, "C24–O29": 1.29}, "bader_charge_e": -0.94, "bader_charges_e": {"Ru1": 0.75, "C2": 0.03, "C6": 0.49, "O7": -1.01, "C8": -0.18, "C10": 0.48, "C11": 0.03, "O15": -1.01, "C16": -0.01, "C20": 0.77, "O21": -1.08, "C22": -0.14, "C24": 0.73, "C25": -0.02, "O29": -1.08}, "work_function_eV": {"clean": 5.2, "with_it": 4.21}, "d_band_centre_of_the_bonded_atoms_when_clean_eV": -1.38, "largest_move_of_a_slab_atom_Å": 0.19, "wavenumbers_cm-1": "68i 54 63 74 89 94 97 102 113 147 154 162 177 182 202 218 233 238 242 247 251 266 275 318 330 366 391 417 427 439 472 530 546 558 574 604 644 760 783 807 889 904 906 935 966 969 977 984 993 993 996 1053 1135 1147 1165 1193 1215 1301 1317 1331 1333 1338 1365 1366 1392 1398 1400 1412 1415 1416 1423 1439 1459 2532 2817 2893 2896 2917 2948 2958 2959 2970 2989 2991 3032 3040 3047", "structure_Å": "Ru1 0.00 0.00 1.93; C2 1.72 -4.55 2.82; H3 2.58 -5.22 2.67; H4 1.72 -4.22 3.88; H5 0.80 -5.12 2.63; C6 1.79 -3.35 1.91; O7 0.68 -2.57 2.00; C8 3.11 -2.73 1.72; H9 3.92 -3.40 2.09; C10 3.46 -1.31 1.91; C11 4.63 -1.03 2.83; H12 5.44 -1.76 2.69; H13 4.30 -1.08 3.89; H14 5.03 -0.02 2.64; O15 2.48 -0.36 2.00; C16 -4.17 0.19 3.25; H17 -4.32 -0.89 3.07; H18 -4.23 0.37 4.34; H19 -4.98 0.76 2.77; C20 -2.82 0.62 2.75; O21 -1.89 -0.25 2.77; C22 -2.62 2.01 2.40; H23 -3.47 2.66 2.63; C24 -1.32 2.61 2.53; C25 -1.22 4.09 2.81; H26 -2.20 4.58 2.89; H27 -0.60 4.64 2.04; H28 -0.64 4.24 3.73; O29 -0.22 1.96 2.57; Ru(s) -0.73 0.48 -0.32; Ru(s) 1.84 0.14 0.15; Ru(s) 0.05 -1.99 0.18; Ru(s) 2.07 -3.66 -0.24; Ru(s) 3.85 -1.53 -0.23; Ru(s) -2.77 2.15 0.10"}}, "notes": ["Whatever has over nine atoms other than H is in a wider cell than the rest. Each energy is taken against its own cell's clean slab."], "run_times": ["a search for a fragment's poses with the learned potential PET-MAD (125 atoms): 1,659 s on 16 vCPUs (Intel Xeon).", "a search for a step's saddles with the learned potential PET-MAD (125 atoms): 2,895 s on 16 vCPUs (Intel Xeon).", "rev-vdW-DF2 search for a saddle and its ends in our DFT code, with the learned potential PET-MAD choosing the steps, 2 runs (125 atoms): 1,637 to 3,729 s each on 16 vCPUs (AMD EPYC, Intel Xeon).", "rev-vdW-DF2 relaxation of a slab in our DFT code (96 atoms): 107 s on 16 vCPUs (Intel Xeon).", "rev-vdW-DF2 single point on a slab in our DFT code, with a search for lower electronic states, 3 runs (96 to 125 atoms): 45 to 1,125 s each on 16 vCPUs (AMD EPYC, Intel Xeon).", "r²SCAN+rVV10 single point on a slab in our DFT code, with a search for lower electronic states, 2 runs (96 to 125 atoms): 422 to 725 s each on 16 vCPUs (Intel Xeon).", "optB88-vdW single point on a slab in our DFT code, with a search for lower electronic states, 2 runs (96 to 125 atoms): 58 to 99 s each on 16 vCPUs (AMD EPYC).", "RPBE single point on a slab in our DFT code, with a search for lower electronic states, 2 runs (96 to 125 atoms): 39 to 84 s each on 16 vCPUs (AMD EPYC, Intel Xeon).", "searches for saddles and their ends with a learned potential, and not DFT (125 atoms): 24 s on one shared H100.", "rev-vdW-DF2 force constants of an adsorbate by finite differences in our DFT code, 5 runs (125 atoms): 1,809 to 2,582 s each on 16 vCPUs (AMD EPYC, Intel Xeon)."]}